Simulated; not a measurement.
{"formula": "Bi3B5O12", "space_group": "Pnma", "property": "point defect", "of": {"defect": "Mn on Bi's site", "site_is_one_of": [["Bi", "4c", 0.0374, 0.25, 0.1857], ["Bi", "8d", 0.0136, 0.5149, 0.5968]]}, "method": {"name": "r²SCAN+rVV10 supercell at one k-point, searched from several starting structures in PBEsol, corrected for its size, and set against HSE06's band edges", "program": "VASP 6.6.1, with our DFT code for the band edges and the permittivity, and pydefect 0.10.1 for the correction", "known_error": "Twenty-nine levels of Ti to Cu, nearly all in tetrahedral semiconductors, were 0.2 eV from measured ones on average, but both in gaps of over 3.5 eV were 0.8 too high; formation energies were 0.5 eV off for Schottky and Frenkel pairs, nearly all in halides, and a like calculation of neutral oxygen vacancies was 0.8 eV off."}, "notes": ["Charges from +4 to −2 were calculated, in a supercell of 160 atoms whose images lie 10.1 Å apart. There, at one mean-value k-point, away from Γ, VASP relaxed 45 defect structures with PBEsol, and then, with r²SCAN+rVV10, the best at each charge that the defect held. A relaxation stops, often at its first step in the second functional, once it is predicted to gain under 4 meV more in the first or 8 meV in the second, and that gain is counted. One that runs out of steps may have up to 50 meV left. The size correction (after Kumagai and Oba) uses a static permittivity of 9.3 to 16.3 by axis.", "Only the nearest neighbours are listed, so longer bonds may be left out.", "The remaining notes are on the crystal's structure and ground state.", "Without spin–orbit coupling, a wide gap in r²SCAN+rVV10 of an oxide of Bi is typically within about 10% of the measured edge of absorption.", "With spin–orbit coupling a gap in r²SCAN+rVV10 is usually too narrow, so it needn't be nearer the real one than the gap without."], "caution": "Some of these results are doubtful; see the notes after them.", "values": {"stable_charges": null, "transition_levels": null, "formation_energy_with_fermi_level_at_valence_band_top_eV": null, "formation_energy_with_fermi_level_in_mid_gap_eV": null}, "structure": {"cell": {"a": 6.524, "b": 7.714, "c": 18.446}, "sites": [["Bi", "4c", 0.0374, 0.25, 0.1857], ["Bi", "8d", 0.0136, 0.5149, 0.5968], ["B", "4c", 0.2043, 0.25, 0.9888], ["B", "4c", 0.3315, 0.25, 0.4812], ["B", "4c", 0.4352, 0.25, 0.6109], ["B", "8d", 0.1285, 0.5954, 0.2313], ["O", "4c", 0.0291, 0.25, 0.0405], ["O", "4c", 0.1378, 0.25, 0.9141], ["O", "4c", 0.1849, 0.25, 0.4265], ["O", "4c", 0.276, 0.25, 0.5532], ["O", "4c", 0.3399, 0.25, 0.1476], ["O", "4c", 0.3789, 0.25, 0.7692], ["O", "8d", 0.1126, 0.5932, 0.1569], ["O", "8d", 0.1488, 0.057, 0.2666], ["O", "8d", 0.1739, 0.5914, 0.5011]], "relaxed_in": "r²SCAN+rVV10", "starting_structure": "a calculated one from the Materials Project"}, "ground_state": {"method": "r²SCAN+rVV10", "program": "our DFT code", "energy_above_hull_meV_per_atom": 16, "magnetic_order": "none"}, "notes_on_the_results": {"notes": ["The band edges are HSE06's, by our DFT code, 4.7 eV apart. Aligned by the mean electrostatic potential, HSE06's valence-band top lies 0.57 eV below r²SCAN+rVV10's, and its conduction-band bottom 0.31 eV above r²SCAN+rVV10's, whose gap is 3.82 eV with the supercell's settings. These values leave out spin–orbit coupling, which narrows the ground state's gap by 0.42 eV. Unless it is said below, a deep level stays put while those edges move, so its depth changes by that edge's shift.", "The defect's levels aren't settled, since at a charge of +4 a run didn't finish or didn't settle.", "The study goes on without counting those runs of the defect, so none of the numbers below is settled. That leaves no calculated state at a charge of +4, though one there may be stable. It may lie far lower, so any formation energy below may be far too high, and any charge beyond those that were calculated is a guess. As the Fermi level rises through the gap, the defect's charge goes from +1 to 0, then −1. (+1/0) lies 0.96 eV above the valence-band top and 3.74 eV below the conduction-band bottom. (0/−1) lies 1.71 eV above the valence-band top and 2.99 eV below the conduction-band bottom.", "At a charge of +1, with three unpaired electrons and 92% of the atoms' spin on one Mn, it has 3 O at 1.70 to 1.89 Å, where Bi had 3 O at 2.09 to 2.23 Å, and lies 0.6 Å off the site, and one O atom has moved 1.0 Å towards the defect's site. At a charge of 0, with four unpaired electrons and 96% of the atoms' spin on one Mn, it has 4 O at 1.85 to 2.12 Å, where Bi had 3 O at 2.09 to 2.23 Å, and lies 1.1 Å off the site. At a charge of −1, with five unpaired electrons and 96% of the atoms' spin on one Mn, it has 3 O at 1.98 to 2.09 Å, where Bi had 3 O at 2.09 to 2.23 Å, and lies 0.3 Å off the site.", "Formation energy, not settled: 1.64 eV with the Fermi level in mid-gap (1.32 eV at the valence-band top and −0.71 eV at the conduction-band bottom), under the conditions of growth that favour the defect most, with chemical potentials, counted from the elements at 0 K, of −1.85 eV for Mn and 0.00 eV for Bi, in equilibrium with elemental Bi, solid BiB₃O₆ from the Materials Project, solid Bi₄B₆O₁₅ from the Materials Project and solid BiMn₂O₅ from the Materials Project. Where the energy is below zero, the defect would form until it had moved the Fermi level. These energies put the crystal 16 meV per atom above its competing phases of other formulas, which is within the functional's error, so it is taken as level with them, which narrows the chemical potentials' range or fixes them.", "At a charge of 0 the defect can capture an electron from the conduction-band bottom, which frees 2.99 eV. Its luminescence isn't settled, since its levels aren't, so these numbers are only for information. The atoms then move, by 12.2 amu^½ Å in mass-weighted distance, and give 1.79 eV to phonons, so the emission peaks at 1.20 eV. Of that relaxation, 0.25 eV is the correction for the cell's size, mostly for the ions' polarisation beyond it. The motion and its forces are only those within the cell. By the forces that set off that motion, the phonons' mean energy is 55 meV, and so the Huang–Rhys factor is 32. That makes the band 0.74 eV wide at half its height in the cold, and 0.83 eV at 300 K. The two states' parabolas cross 0.20 eV up, which is the classical barrier to capture without light. Any error in HSE06's gap passes into these energies.", "At a charge of +4, +2 and −2 at least one starting structure didn't settle, or rearranged the whole cell, and is left out. It didn't settle on every site, so a lower one may have been missed. Where Mn has a partly filled d or f shell, its levels are less sure, since r²SCAN misplaces such a shell.", "The remaining notes are on the crystal's structure and ground state.", "The ground state's band edges weren't searched for again with spin–orbit coupling, so its gap with that may be too wide."]}, "run_times": {"this_property": ["Our DFT code, r²SCAN single point, 2 runs (80 atoms): 17 s (12 k-points) and 36 s (48 k-points) on 16 vCPUs (AMD EPYC).", "Our DFT code, r²SCAN single point with band energies, 3 runs (80 atoms, 12 k-points): from 23 s (bands at 7 k-points) to 51 s (bands at 22 k-points) on 16 vCPUs, summing to 1.7 min.", "Our DFT code, HSE06 single point with band energies (80 atoms, 9 k-points, bands at 5 k-points): 8.7 min on 32 vCPUs (AMD EPYC).", "Our DFT code, r²SCAN single point with band energies (80 atoms, 30 k-points, bands at 4 k-points): 28 s on 16 vCPUs (Intel Xeon Platinum 8375C).", "Our DFT code, r²SCAN DFPT Γ-point phonons, permittivity and Born charges with their ground state (80 atoms, 12 k-points, further k-points of its own for the field's response): 4.8 min on 16 vCPUs (AMD EPYC).", "pydefect, finite-size charge corrections, 40 runs: 2 to 5 s each on 4 vCPUs, summing to 2.0 min.", "Its runs, timed or not, include those on the perfect crystal, and any on an element, but not those behind its hull of competing phases."]}}